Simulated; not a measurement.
{"formula": "Pb2ZnO2Br2", "space_group": "C2/m", "property": "effective masses", "method": {"name": "r²SCAN+rVV10 without spin–orbit coupling or phonons, as the bare bands' conductivity masses, averaged over each edge's carriers at 300 K", "program": "The DFT code and BoltzTraP2 26.3.1", "known_error": "Without spin–orbit coupling, masses in compounds of Tl, Pb, Bi, Po or At can be far off, and in our tests on two lead chalcogenides were about four times the measured ones or more."}, "notes": ["The layers lie in the ab plane.", "A carrier's mass is the harmonic mean over directions.", "The distance to the next band is the least at one k-point, among the states within 0.1 eV of the edge.", "Spin–orbit coupling on its heavy atoms can change the masses markedly.", "Coordinates of k are in the reciprocal axes of the conventional cell.", "The remaining notes are on the crystal's structure and ground state.", "The gap in r²SCAN+rVV10 is typically 20 to 30% too narrow, by our tests.", "With spin–orbit coupling a gap in r²SCAN+rVV10 is usually too narrow, so it needn't be nearer the real one than the gap without."], "values": {"electron_mass_mₑ": 0.44, "electron_masses_by_direction_mₑ": {"along a": 0.28, "along b": 0.41, "normal to the ab plane": 1.3}, "electron_mass_within_layers_mₑ": 0.33, "electron_density_of_states_mass_mₑ": 0.78, "effective_density_of_conduction_states_at_300_K_per_cm3": 1.7e+19, "conduction_bottom_at": "near k = (1.03, 0, −0.35)", "distance_to_the_next_conduction_band_eV": 0.59, "hole_mass_mₑ": 0.93, "hole_masses_by_direction_mₑ": {"at 5° from the normal to the bc plane": 0.71, "along b": 0.84, "at 5° from c": 1.6}, "hole_mass_within_layers_mₑ": 0.82, "hole_density_of_states_mass_mₑ": 0.94, "effective_density_of_valence_states_at_300_K_per_cm3": 2.3e+19, "valence_top_at": "zone-boundary point k = (1, 0, 0)", "distance_to_the_next_valence_band_eV": 0.57}, "structure": {"cell": {"a": 11.595, "b": 3.871, "c": 7.792, "beta": 121.82}, "sites": [["Pb", "4i", 0.19, 0, 0.7668], ["Zn", "2a", 0, 0, 0], ["O", "4i", 0.1799, 0, 0.0595], ["Br", "4i", 0.4344, 0, 0.6947]], "relaxed_in": "r²SCAN+rVV10", "starting_structure": "a calculated one from the Alexandria database"}, "ground_state": {"method": "r²SCAN+rVV10", "program": "dft", "energy_above_hull_meV_per_atom": 17, "magnetic_order": "none"}, "run_times": {"this_property": ["r²SCAN+rVV10 single point with band energies (7 atoms, 60 k-points, bands at 119 k-points): 15 s on 4 vCPUs (Intel Xeon).", "r²SCAN+rVV10 single point with band energies, 4 runs (7 atoms, 60 k-points): from 7 s (bands at 245 k-points) to 18 s (bands at 320 k-points) on 16 vCPUs (Intel Xeon), summing to 48 s.", "BoltzTraP2, band interpolation and Boltzmann transport (7 atoms, 2 bands, 612 irreducible k-points): 12 s on 4 vCPUs (AMD EPYC).", "Together these used 15 vCPU-minutes."]}}